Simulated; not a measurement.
{"formula": "BaZrO3", "space_group": "R-3c", "property": "point defect", "of": {"defect": "interstitial Ba"}, "method": {"name": "r²SCAN supercell at one k-point, searched from several starting structures in PBEsol, relaxed in VASP, given its energies by single points in our DFT code, corrected for its size, and set against HSE06's band edges", "program": "VASP 6.6.1 for the supercells' structures, with our DFT code for their energies, our DFT code for the band edges and the permittivity, and pydefect 0.10.1 for the correction", "known_error": "This sort of defect wasn't checked systematically, but donors' levels deeper than 0.1 eV were 0.4 eV from measured ones on average, and anion vacancies' 0.6 eV; formation energies were 0.5 eV off for Schottky and Frenkel pairs, nearly all in halides, and a like calculation of neutral oxygen vacancies was 0.8 eV off. All those tests but the oxygen vacancies' had VASP's energies for the supercells, and not our DFT code's. The cells weren't relaxed again in our DFT code, which would usually change the energies only slightly."}, "notes": ["Charges from +2 to 0 were calculated, in a supercell of 60 atoms whose images lie 10.3 Å apart. There, at one mean-value k-point, away from Γ, VASP relaxed seven defect structures with PBEsol, and then, with r²SCAN, the best at each charge that the defect held. A relaxation stops, often at its first step in the second functional, once it is predicted to gain under 4 meV more in the first or 8 meV in the second, and that gain is counted. One that runs out of steps may have up to 50 meV left. The size correction (after Kumagai and Oba) uses a static permittivity of 53 to 54 by axis.", "Only its likeliest places were calculated, so a lower one may have been missed. Only the nearest neighbours are listed, so longer bonds may be left out. HSE06 often makes so wide a gap too narrow, by a few tenths of an eV or, in the widest, by over 2 eV, so levels may lie further from one edge or both than is given, and one just inside the true gap may be missed. The edges' error also passes into the formation energies of charged states, and of those with a shallow or localised carrier.", "The remaining notes are on the crystal's structure and ground state.", "The gap in r²SCAN is typically 20 to 30% too narrow, by our tests."], "caution": "Some of these results are doubtful; see the notes after them.", "values": {"host_band_gap_eV": 4.7, "stable_charges": null, "transition_levels": [{"charges": "+2/+1", "above_valence_band_eV": null, "below_conduction_band_eV": null}], "formation_energy_with_fermi_level_at_valence_band_top_eV": {"+2": -0.6, "+1": null}, "formation_energy_with_fermi_level_in_mid_gap_eV": 4.1, "growth_for_these_energies": {"favours_the_defect": "most", "chemical_potentials_from_elements_at_0_K_eV": {"Ba": 0.0}, "in_equilibrium_with": ["elemental Ba"]}, "opposite_growth": {"chemical_potentials_from_elements_at_0_K_eV": {"Ba": -5.65}, "in_equilibrium_with": ["O₂ gas at 1000 K and 1 bar", "solid ZrO₂ from the Materials Project"], "adds_to_formation_energy_eV": 5.65}}, "structure": {"cell": {"a": 5.947, "c": 14.564}, "sites": [["Ba", "6a", 0, 0, 0.25], ["Zr", "6b", 0, 0, 0], ["O", "18e", 0.4921, 0, 0.25]], "relaxed_in": "r²SCAN", "starting_structure": "a calculated one from the Open Quantum Materials Database"}, "ground_state": {"method": "r²SCAN", "program": "our DFT code", "energy_above_hull_meV_per_atom": 0, "magnetic_order": "none"}, "notes_on_the_results": {"notes": ["Aligned by the mean electrostatic potential, HSE06's valence-band top lies 0.72 eV below r²SCAN's, and its conduction-band bottom 0.29 eV above r²SCAN's, whose gap is 3.69 eV with the supercell's settings. Unless it is said below, a deep level stays put while those edges move, so its depth changes by that edge's shift.", "The formation energies and levels are from single points in our DFT code with r²SCAN, at the same k-point, on the structures that VASP relaxed: the perfect cell's and the defect's at charges of +2, +1 and 0. The elements' energies are our DFT code's too, as the chemical potentials are. The structures, the spins, the orbitals that decide which states count and the trapped electron's binding are VASP's. So are r²SCAN's own gap and band edges above.", "The level (+2/+1) isn't settled: at a charge of +1, the search for a trapped electron found only one that has at most a quarter of its orbital on any one atom, and whose depth this method can't give. Such a carrier can still be a small polaron that one atom shares with its neighbours. By r²SCAN or r²SCAN+rVV10, with the self-interaction taken out, most that we examined had over two thirds of their orbital on seven atoms. Whatever that state's energy, the charges +2 and 0 cross 4.46 eV above the valence-band top and 0.25 eV below the conduction-band bottom.", "At a charge of +2, it has 4 O at 2.43 to 2.45 Å and 1 Ba at 2.73 Å, and one Ba atom has moved 1.4 Å away from it. At a charge of 0, it has 4 O at 2.49 Å, 2 Ba at 2.89 Å and 4 Zr at 3.03 Å, and 2 Ba atoms have moved 0.7 to 0.8 Å away from it.", "No run was made at a negative charge, since the search stops where PBEsol shows no level of the defect's own for more electrons, so such a state isn't ruled out.", "These further numbers aren't settled. A state at a charge of +1 isn't counted, since a carrier might trap itself more deeply. If it is counted, then by r²SCAN's own states, at +2, +1 and 0, (+2/+1) lies 0.32 eV below the conduction-band bottom, and (+1/0) lies 0.17 eV below the conduction-band bottom. At a charge of +1 the search for a trapped electron found one that is bound by 0.51 eV, but only 21% of it lies on its leading atom. The distortion that traps the electron costs 0.67 eV, so that its light would peak at 3.52 eV.", "Whether a charge more negative than +1 is stable isn't known, since that turns on an energy that this method can't give.", "These numbers aren't settled, and are only for information. The charges that came out stable are +2 and 0. With the Fermi level at the valence-band top, the formation energy came out at 4.09 eV or less at a charge of +1 and 8.31 eV at 0. A bound isn't a run's energy, but that of the next charge with a weakly bound carrier added. Counted from the valence-band top, the runs put the level (+2/0) at 4.46 eV.", "O₂ is taken as no richer than at 1000 K and 1 bar, and all else is at 0 K. With the Fermi level less than 0.30 eV above the valence-band top its energy is below zero, so it would form until it had pushed the Fermi level back.", "The remaining notes are on the crystal's structure and ground state.", "The crystal's structure is within 0.1 Å of space group Pm-3m."]}, "run_times": {"this_property": ["Our DFT code, r²SCAN single point, 2 runs (10 atoms): 6 s (4×4×4 k-mesh) and 10 s (7×7×7 k-mesh) on 4 vCPUs (AMD EPYC).", "Our DFT code, HSE06 single point (10 atoms, 50 k-points): 11 s on 16 vCPUs (AMD EPYC).", "Our DFT code, r²SCAN single point with band energies (10 atoms, 5×5×5 k-mesh, bands at 4 k-points): 7 s on 4 vCPUs (AMD EPYC).", "Our DFT code, r²SCAN DFPT Γ-point phonons, permittivity and Born charges with their ground state (10 atoms, 4×4×4 k-mesh, further k-points of its own for the field's response): 14 s on 16 vCPUs (AMD EPYC).", "pydefect, finite-size charge corrections, 13 runs: 2 to 3 s each on 4 vCPUs (AMD EPYC), summing to 35 s.", "Our DFT code, r²SCAN single point, 4 runs (1 k-point): from 11 s (60 atoms) to 38 s (61 atoms, spin-polarised, charged cell) on 4 vCPUs (Intel Xeon), summing to 82 s.", "Its runs, timed or not, include those on the perfect crystal, and any on an element, but not those behind its hull of competing phases."]}}